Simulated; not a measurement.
{"formula": "Zr3BS2", "space_group": "C2/m", "property": "relaxed structure and formation energy", "method": {"name": "r²SCAN", "program": "dft", "known_error": "On compounds other than oxides and halides in our tests, it missed measured formation enthalpies by 0.06 eV per atom and volumes by 1.6% on average. Its competing phases and elements may have used any of our builds. Put on one zero, their energies agreed within 0.13 meV per atom in nine of ten, but about one magnetic run in fifty ended in another state."}, "notes": ["A learned potential took the relaxation's first steps, and DFT finished it. No distortion of lower symmetry was looked for, except any that an order of spins or orbitals brings, so the crystal may be unstable against one.", "The hull is built from a list of measured and predicted phases of these elements, in the same method. Most of those were relaxed by a learned potential and then loosely by DFT, which in a few left the potential's cell as it was.", "In our tests the cohesive energies of 22 transition metals missed by 0.4 eV per atom on average, and a compound carries its elements' errors in proportion.", "The states at the Fermi level are averaged over about 0.1 eV.", "A label such as Zr1 counts that element's sites, in the structure's order.", "Our list of phases has no other structure of this formula, so none was compared."], "values": {"formation_energy_eV_per_atom": -1.509, "energy_above_hull_meV_per_atom": 32, "cohesive_energy_eV_per_atom": 6.37, "band_gap_eV": 0.0, "states_at_fermi_level_per_eV_per_atom": 0.25, "unenhanced_sommerfeld_coefficient_mJ_per_K2_per_mol_of_atoms": 0.58, "density_g_per_cm3": 5.62, "volume_Å3_per_atom": 17.15, "magnetic_order": "none", "dimensions_of_bonding": 3, "is_polar": false, "nearest_neighbours_Å": {"Zr–B": 2.39, "Zr–S": 2.58}, "neighbours": {"Zr1": "2 B at 2.39 Å, 4 S (1 at 2.58, 1 at 2.61 and 2 at 2.76 Å) and 7 Zr at 3.11 to 3.47 Å [ZrB₂S₄ octahedron, angles 79 to 99°]", "Zr2": "2 B at 2.39 Å, 4 S at 2.61 to 2.79 Å and 7 Zr at 3.13 to 3.48 Å [ZrB₂S₄ octahedron, angles 80 to 98°]", "B": "6 Zr at 2.39 Å", "S1": "6 Zr at 2.61 Å", "S2": "6 Zr (2 at 2.58 and 4 at 2.78 Å)", "S3": "6 Zr (2 at 2.62, 2 at 2.76 and 2 at 2.79 Å)"}, "lowest_mixture_of_other_formulas": [{"formula": "Zr2BS", "space_group": "P6_3/mmc", "share_of_atoms": 0.667, "formation_energy_eV_per_atom": -1.382, "structure_is_from": "OQMD"}, {"formula": "ZrS", "space_group": "P-6m2", "share_of_atoms": 0.333, "formation_energy_eV_per_atom": -1.859, "structure_is_by_analogy": true}], "energy_above_that_mixture_meV_per_atom": 32}, "structure": {"cell": {"a": 6.266, "b": 10.831, "c": 6.408, "beta": 108.82}, "sites": [["Zr", "4i", 0.2915, 0, 0.7872], ["Zr", "8j", 0.2475, 0.3195, 0.7855], ["B", "4g", 0, 0.3325, 0], ["S", "2a", 0, 0, 0], ["S", "2d", 0, 0.5, 0.5], ["S", "4h", 0, 0.1614, 0.5]], "relaxed_in": "r²SCAN", "before_relaxation": {"source": "a calculated one from the Alexandria database", "space_group": "C2/m", "cell": {"a": 6.279, "b": 10.859, "c": 6.418, "beta": 108.77}, "sites": [["Zr", "4i", 0.2913, 0, 0.7869], ["Zr", "8j", 0.2475, 0.3199, 0.784], ["B", "4g", 0, 0.3326, 0], ["S", "2a", 0, 0, 0], ["S", "2d", 0, 0.5, 0.5], ["S", "4h", 0, 0.1608, 0.5]]}}, "notes_on_the_results": {"notes": ["Through its 4 S, each Zr shares edges with 5 Zr, and corners with 10 Zr (Zr–S–Zr 80 to 180°). That count leaves out B.", "The formation energy is relative to ω-Zr (lower in r²SCAN than its usual form), α-rhombohedral B and orthorhombic S₈.", "The relaxed crystal is itself among the listed phases, one from Alexandria.", "No lower state came from starting with parallel spins.", "It has no gap, as the valence and conduction bands overlap, by at least 0.57 eV."]}, "run_times": {"relaxation_and_ground_state": ["The learned potential PET-MAD, first guess at the structure, which DFT may not use (12 atoms): 15 s on 4 vCPUs (AMD EPYC).", "r²SCAN single point, 2 runs (12 atoms): 11 s (180 k-points, light settings) and 13 s (45 k-points, spin-polarised) on 4 vCPUs (AMD EPYC).", "r²SCAN single point, 3 runs (12 atoms): from 8 s (180 k-points, spin-polarised, light settings) to 13 s (8×8×8 k-mesh) on 16 vCPUs (AMD EPYC), summing to 31 s.", "r²SCAN relaxation (12 atoms, 192 k-points, 7 steps): 14 s on 16 vCPUs (AMD EPYC).", "r²SCAN single point with band energies, 3 runs (12 atoms, 240 k-points): from 8 s (bands at 15 k-points) to 14 s (bands at 306 k-points) on 16 vCPUs (AMD EPYC), summing to 33 s.", "Together these used 23 vCPU-minutes."]}}